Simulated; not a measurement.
{"material": "amorphous Al₇₀Si₃₀ oxynitride with 32% N", "nominal_atomic_percent": {"Al": 28.9, "N": 18.79, "O": 39.93, "Si": 12.38}, "how_its_cells_were_made": "The learned potential PET-MAD-S 1.6 cooled 6 melts of about 99 atoms (starting temperature 3600 to 4200 K) at 78 to 92 K/ps, with its pressure corrected to DFT's, to 45% of their starting temperature, and then to 300 K in a few ps. VASP, in r²SCAN+rVV10 without spin, then relaxed each glass's atoms and volume at 0 K. Springs kept the hot anions from pairing. So fast a quench leaves more disorder than a real glass has, and the composition may really crystallise or unmix.", "cell": "Number 2 of 6. One cell's values scatter about the glass's.", "atoms_in_the_cell": {"Al": 29, "N": 19, "O": 39, "Si": 12}, "structure": {"method": "A learned potential's quench, last relaxed in r²SCAN+rVV10 by our DFT code.", "cubic_cell_side_angstrom": 10.242, "positions_angstrom": {"Al": [[6.21, 8.02, 6.65], [0.98, 0.02, 8.23], [1.26, 1.39, 4.76], [9.01, 9.55, 0.34], [3.76, 8.82, 8.8], [6.87, 0.1, 8.59], [0.59, 4.76, 8.53], [5.98, 2.45, 7.07], [5.92, 0.36, 1.27], [6.9, 0.81, 4.55], [9.34, 1.81, 7.58], [3.47, 6.61, 6.62], [8.16, 4.06, 8.25], [1.71, 7.14, 9.14], [1.78, 8.31, 3.98], [6.27, 5.25, 6.16], [10.24, 5.61, 3.11], [9.57, 6.2, 0.26], [8.77, 1.34, 2.75], [6.53, 8.4, 3.38], [4.87, 5.46, 1.59], [8.2, 7.33, 8.33], [3.05, 3.47, 3.57], [2.21, 5.15, 1.35], [8.91, 3.37, 4.82], [4.65, 9.91, 5.75], [7.39, 5.96, 2.68], [4.21, 2.58, 1.13], [8.75, 6.81, 5.19]], "N": [[7.08, 9.6, 0.1], [2.9, 9.04, 2.67], [0.26, 0.72, 6.59], [2.39, 7.76, 5.67], [3.63, 4.1, 1.87], [8.47, 2.3, 1.15], [9.78, 8.1, 5.99], [6.4, 4.34, 2.2], [9.87, 0.62, 9.38], [6.65, 6.92, 9.3], [2.21, 1.76, 3.05], [8.97, 5.65, 1.82], [10.06, 2.26, 3.8], [1.11, 5.66, 10.11], [7.49, 2.42, 3.87], [1.33, 4.37, 2.85], [6.12, 7.23, 1.9], [6.38, 4.4, 7.83], [4.62, 8.81, 0.26]], "O": [[6.54, 10.16, 2.93], [2.81, 0.23, 8.39], [1.05, 6.19, 7.47], [7.35, 4.26, 9.99], [5.95, 2.16, 0.78], [7.61, 6.64, 6.57], [9.32, 10.12, 1.93], [8.43, 0.02, 4.87], [4.82, 5.15, 10.09], [6.27, 3.52, 5.68], [3.48, 0.32, 4.68], [7.45, 8.93, 7.65], [7.58, 1.62, 7.89], [1.6, 3.53, 7.81], [4.33, 0.92, 1.93], [3.34, 2.29, 9.91], [3.93, 2.52, 7.28], [5.85, 8.78, 5.0], [1.07, 8.53, 8.04], [5.83, 0.98, 5.94], [5.34, 1.08, 8.58], [3.31, 7.16, 8.34], [3.33, 6.62, 1.57], [9.26, 7.88, 9.82], [9.3, 5.17, 4.64], [4.8, 9.07, 7.32], [5.18, 6.62, 6.4], [0.8, 2.5, 0.92], [0.74, 7.12, 3.35], [7.91, 7.43, 3.8], [6.53, 5.33, 4.32], [0.82, 9.85, 4.41], [2.18, 2.86, 5.31], [9.62, 3.15, 9.0], [8.97, 3.34, 6.64], [3.35, 4.91, 6.25], [4.68, 3.04, 3.96], [9.08, 5.61, 8.64], [2.15, 8.45, 0.03]], "Si": [[6.19, 3.65, 3.92], [6.18, 8.02, 0.32], [2.72, 3.53, 6.67], [0.9, 2.75, 2.54], [7.14, 3.31, 1.08], [1.02, 7.62, 6.63], [9.81, 9.74, 5.5], [3.26, 8.24, 1.22], [3.79, 1.55, 8.62], [3.22, 0.41, 3.04], [9.74, 2.08, 0.07], [6.14, 5.28, 9.26]]}}, "density": {"method": "The volume that VASP's r²SCAN+rVV10 gave after the learned potential's quench.", "known_error": "It was 4% from the measured density (root mean square) in 45 oxide glasses and dense films.", "g_per_cm3": 3.11}, "thermal_conductivity": {"method": "Calculated by the harmonic theory of Allen and Feldman, in r²SCAN+rVV10 without spin, by our plane-wave PAW DFT code. That relaxed the cell's atoms again at its volume, to 0.003 eV/Å, and found its force constants by perturbation theory, at 500 eV and Γ. They were interpolated to 4×4×4 wavevectors, with the long-ranged forces of the Born charges. A mode's diffusivity sums its couplings to the others by the heat flux, and we gave that sum's delta function a Gaussian's standard deviation of 1.6 meV, which is four spacings of the lower half of the modes. The modes have Bose–Einstein statistics, and the structure is frozen at every temperature. Anharmonicity, the long free paths of sound waves, any electrons' heat and a film's interfaces are left out.", "known_error": "It usually reads low, and it failed its check on films. For about 55 bulk oxide glasses at room temperature, it gave a median 0.8 of the measured value, and 0.65 to 1.1 for eight in ten. About a quarter of those were measured as diffusivities, which we multiplied by our own heat capacities. For 19 oxide and nitride films the median was 0.8 too, but that range was 0.5 to 1.6, and it predicted the changes between one laboratory's films no better than assuming none. In–Zn and In–Ga–Zn oxides read 0.45 to 0.75, and no oxide of Hf or Zr could be checked. Other temperatures are nearly unchecked, and the cold values can be much lower still, as Si₃N₄'s was at 100 K.", "at_300_k_w_per_m_k": 1.47, "along_x_y_and_z_at_300_k_w_per_m_k": [1.36, 1.59, 1.46], "by_temperature_w_per_m_k": {"100 K": 0.562, "150 K": 0.889, "200 K": 1.14, "250 K": 1.33, "300 K": 1.47, "400 K": 1.65, "500 K": 1.75, "600 K": 1.82}}, "dielectric_response": {"method": "Perturbation theory in r²SCAN+rVV10 by our DFT code, on a shifted 2×2×2 mesh, with the ions' part from the harmonic modes at Γ. One soft mode can dominate that part in a cell.", "known_error": "These weren't themselves checked against measurements. In 356 oxide cells both constants were a median 2% above those of a method in VASP, whose static constant erred by about 25% against measured oxides. That one was 1.6 to 1.8 times too high for five of nine films with much La or Zr, and only 0.4 to 0.6 of the four highest measured constants, those of Nb₂O₅, SrTa₂O₆, LaLuO₃ and a bismuth borate.", "electronic_dielectric_constant": 3.25, "static_dielectric_constant": 10.2, "mean_born_charges_e": {"Al": 2.8, "N": -2.26, "O": -1.95, "Si": 3.16}}, "run_times": ["r²SCAN+rVV10 relaxation, perturbation theory with a field and Allen–Feldman sums in our DFT code (99 atoms): 284 s on 16 vCPUs (AMD EPYC)."]}